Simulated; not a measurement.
{"formula": "Y2H2Br3Cl", "space_group": "P3m1", "property": "relaxed structure and formation energy", "method": {"name": "r²SCAN+rVV10", "program": "dft", "known_error": "On layered crystals in our tests, it missed measured formation enthalpies by 0.08 eV per atom and volumes by 1.9% on average. Its competing phases and elements may have used any of our builds. Put on one zero, their energies agreed within 0.13 meV per atom in nine of ten, but about one magnetic run in fifty ended in another state."}, "notes": ["A learned potential took the relaxation's first steps, and DFT finished it. No distortion of lower symmetry was looked for, except any that an order of spins or orbitals brings, so the crystal may be unstable against one.", "The hull is built from a list of measured and predicted phases of these elements, in the same method. Most of those were relaxed by a learned potential and then loosely by DFT, which in a few left the potential's cell as it was.", "In our tests the cohesive energies of 22 transition metals missed by 0.4 eV per atom on average, and a compound carries its elements' errors in proportion.", "The formation energy leaves out zero-point energy, which matters with so much hydrogen.", "A label such as Y1 counts that element's sites, in the structure's order.", "Our list of phases has no other structure of this formula, so none was compared.", "The gap of a halide in r²SCAN+rVV10 is typically 25 to 35% too narrow, by our tests."], "structure": {"cell": {"a": 3.795, "c": 13.732}, "sites": [["Y", "1a", 0, 0, 0], ["Y", "1a", 0, 0, 0.4883], ["H", "1b", "1/3", "2/3", 0.4896], ["H", "1c", "2/3", "1/3", 0.9999], ["Br", "1b", "1/3", "2/3", 0.1395], ["Br", "1b", "1/3", "2/3", 0.8604], ["Br", "1c", "2/3", "1/3", 0.6284], ["Cl", "1c", "2/3", "1/3", 0.363]], "relaxed_in": "r²SCAN+rVV10", "before_relaxation": {"source": "a calculated one from the Open Quantum Materials Database", "space_group": "P3m1", "cell": {"a": 3.82, "c": 14.293}, "sites": [["Y", "1a", 0, 0, 0], ["Y", "1a", 0, 0, 0.4953], ["H", "1b", "1/3", "2/3", 0.4979], ["H", "1c", "2/3", "1/3", 0.9997], ["Br", "1b", "1/3", "2/3", 0.1349], ["Br", "1b", "1/3", "2/3", 0.865], ["Br", "1c", "2/3", "1/3", 0.6305], ["Cl", "1c", "2/3", "1/3", 0.3742]]}}, "values": {"formation_energy_eV_per_atom": -1.845, "energy_above_hull_meV_per_atom": 1, "cohesive_energy_eV_per_atom": 4.23, "band_gap_eV": 4.13, "gap_is_direct": false, "least_direct_gap_eV": 4.21, "density_g_per_cm3": 4.41, "volume_Å3_per_atom": 21.41, "magnetic_order": "none", "dimensions_of_bonding": 2, "is_polar": true, "nearest_neighbours_Å": {"Y–H": 2.19, "Y–Cl": 2.79, "H–Br": 2.9, "Y–Br": 2.91}, "neighbours": {"Y1": "3 H at 2.19 Å and 6 Br at 2.91 Å", "Y2": "3 H at 2.19 Å, 3 Cl at 2.79 Å and 3 Br at 2.92 Å", "H1 and H2": "3 Y at 2.19 Å", "Br1 and Br2": "3 Y at 2.91 Å", "Br3": "3 H at 2.90 Å and 3 Y at 2.92 Å", "Cl": "3 Y at 2.79 Å"}, "shortest_distances_of_other_pairs_Å": {"Y–Y": 3.8}, "lowest_mixture_of_other_formulas": [{"formula": "YHBr2", "space_group": "P6_3/mmc", "share_of_atoms": 0.75, "formation_energy_eV_per_atom": -1.758, "structure_is_by_analogy": true}, {"formula": "YHCl2", "space_group": "P6_3/mmc", "share_of_atoms": 0.25, "formation_energy_eV_per_atom": -2.114, "structure_is_from": "OQMD"}], "energy_above_that_mixture_meV_per_atom": 1}, "notes_on_the_results": {"notes": ["Through its 3 H and 6 Br, Y1 shares faces with 6 Y. Through its 3 H, 3 Br and 3 Cl, Y2 shares faces with 6 Y.", "The strongest bonds, judged by their lengths, form layers, and the shortest contact between those is Br–Cl at 3.77 Å.", "The formation energy is relative to hcp Y (ferromagnetic in r²SCAN+rVV10, unlike the real metal; the moments lower that metal by about 40 meV per Y atom), H₂ molecules, solid Br₂ and Cl₂ molecules.", "No moments survive from a start with parallel spins.", "The band gap is indirect, from Γ to a point near k = (0.15, 0, 0). At their nearest, the two edges' k-points lie 0.29 Å⁻¹ apart. The least direct gap lies at Γ. Here k is in the reciprocal axes of the conventional cell."]}, "run_times": {"relaxation_and_ground_state": ["The learned potential PET-MAD, first guess at the structure, which DFT may not use (8 atoms): 11 s on 4 vCPUs (Intel Xeon).", "r²SCAN+rVV10 single point (8 atoms, 72 k-points, spin-polarised): 9 s on 4 vCPUs (AMD EPYC).", "r²SCAN+rVV10 relaxation (8 atoms, 72 k-points, 6 steps): 10 s on 4 vCPUs (AMD EPYC).", "r²SCAN+rVV10 relaxation (8 atoms, 300 k-points, 3 steps): 8 s on 16 vCPUs (AMD EPYC).", "r²SCAN+rVV10 single point with band energies, 2 runs (8 atoms, 72 k-points): 8 s (bands at 19 k-points) and 15 s (bands at 74 k-points) on 4 vCPUs (AMD EPYC).", "Together these used 5.7 vCPU-minutes."]}}